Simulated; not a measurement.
{"formula": "Mg2NiRuGe2", "space_group": "Ibam", "property": "band gap", "method": {"name": "HSE06, without phonons or spin–orbit coupling", "program": "dft", "known_error": "In our tests HSE06 closed several narrow gaps, of up to 0.3 eV, and an optical one of 0.75 eV. A zero can also be false where the real crystal has a lower symmetry."}, "values": {"band_gap_eV": 0.0}, "structure": {"cell": {"a": 5.604, "b": 12.036, "c": 5.847}, "sites": [["Mg", "8j", 0.247, 0.1573, 0], ["Ni", "4a", 0, 0, 0.25], ["Ru", "4b", 0.5, 0, 0.25], ["Ge", "8j", 0.2467, 0.886, 0]], "relaxed_in": "r²SCAN", "starting_structure": "a calculated one from the Alexandria database"}, "ground_state": {"method": "r²SCAN", "program": "dft", "energy_above_hull_meV_per_atom": 8, "band_gap_eV": 0.0, "magnetic_order": "none"}, "run_times": {"this_property": ["HSE06 single point with band energies (12 atoms, 75 k-points, bands at 8 k-points): 33 s on 16 vCPUs (AMD EPYC)."]}}